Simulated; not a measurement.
{"formula": "Ba5Sr", "space_group": "Cmmm", "property": "magnetic ground state among collinear orders", "method": {"name": "r²SCAN", "program": "dft", "known_error": "On metals with no moment on V to Ni or in an f shell in our tests, it told rightly whether a magnet has a net moment or is an antiferromagnet in 4 of 7, gave moments to 7 of 18 that have no magnetic order, and made weak magnets' moments several times too large. Its competing phases and elements may have used any of our builds. Put on one zero, their energies agreed within 0.13 meV per atom in nine of ten, but about one magnetic run in fifty ended in another state."}, "notes": ["The moments are spins alone, and a site's is that within a sphere whose radius is about 0.4 of its atom's shortest bond.", "A label such as Ba1 counts that element's sites, in the structure's order.", "The polarisation is averaged over about 0.1 eV."], "caution": "Some of these results are doubtful; see the notes after them.", "values": {"magnetic_order": "ferromagnetic", "kind_of_order_is_decided_in_this_method": true, "net_moment_μB_per_formula_unit": 1.02, "magnetisation_T": 0.03, "site_moments_μB": {"Ba1": 0.2, "Ba3": 0.14, "Sr": -0.04}, "spin_polarisation_at_fermi_level_percent": 12, "list_of_orders": [{"order": "parallel spins", "energy_meV_per_magnetic_atom": -40}, {"order": "weak moments", "energy_meV_per_magnetic_atom": -32}, {"order": "parallel spins (0.2 μB on Sr)", "energy_meV_per_magnetic_atom": -4.3}, {"order": "no moments", "energy_meV_per_magnetic_atom": 0}]}, "structure": {"cell": {"a": 7.137, "b": 21.627, "c": 5.052}, "sites": [["Ba", "2a", 0, 0, 0], ["Ba", "4i", 0, 0.3337, 0], ["Ba", "4j", 0, 0.1607, 0.5], ["Sr", "2c", 0.5, 0, 0.5]], "relaxed_in": "r²SCAN", "starting_structure": "a calculated one from the Alexandria database"}, "ground_state": {"method": "r²SCAN", "program": "dft", "energy_above_hull_meV_per_atom": 5}, "notes_on_the_results": {"notes": ["By their coarse meshes of k-points, the list's energies can be several meV off.", "The crystal's relaxation moved far from the starting structure.", "DFT often gives a metal weak moments that the real one lacks, so this one's may not be real.", "This is the lowest state found from 15 collinear starts. The list's distances and energies, per magnetic atom, are from rougher runs with fewer k-points, on the structure relaxed from parallel spins. With the two compared states relaxed and with the full k-points, the best other state lies 6.8 meV per magnetic atom higher. The list leaves out further states, from −27 up. The atoms that count as magnetic here are 3/5 of the Ba."]}}